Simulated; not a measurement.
{"material": "amorphous SiO₂/largely crystalline HfO₂ with an oxide layer of 75% Ge and 25% Po", "family": "dipole layers between amorphous silica and largely crystalline hafnia", "design": {"dopant": "Po", "codopant": "Ge", "share": 75}, "added_cations_1e14_per_cm2": {"Ge": 5.44, "Po": 1.81}, "method": "Learned potentials made this structure. NEP89 quenched the two films, and PET-MAD relaxed them, and then, with every mass set to 25 u, melted the middle of the stack at 5000 K, held it at 3200 K for 4.5 ps, cooled it to 1400 K in 9 ps and then to 100 K, and relaxed it. r²SCAN at 500 eV (PAW, Γ point, dipole correction) then relaxed it for up to 12 steps, towards 0.12 eV/Å. Atoms tagged 0 stayed where the potentials put them, and those tagged 2 moved as one body. The undoped stacks' and crystalline oxides' values were calculated beforehand in the DFT code, with the same PAW files. A threshold shift is the vacuum step of a blank, which is the same stack with a layer of HfO₂, less this stack's.", "check_against_measurements": "This method missed its check: for six elements, differences between mean shifts were 0.32 V off, where 0.25 was allowed and predicting no change gives 0.44. That supports a large change's direction, and not its size. The other quantities are unchecked. No measured shift was compared for Ge. No measured shift was compared for Po.", "limits": "There is no silicon channel, gate metal or fixed charge, and the layer was put at the interface by hand. The potentials have no explicit long-range electrostatics. PET-MAD's energies favour large dipoles more than r²SCAN's do, so it probably exaggerates differences between layers. The slab's free faces can set its gap. The melt's height is fixed by an assumed volume for each oxide, which the added thickness mostly repeats.", "note": "This is one small glass. Its step scatters from glass to glass by 0.6 to 1.2 V, depending on the layer, so only the mean of many is a prediction. A state's shares are as the DFT code divides it among the atoms, and another division would give other shares.", "zero_of_the_shifts": "The blank only adds HfO₂ to HfO₂, which should shift nothing, yet its vacuum step lies 0.26 ± 0.05 V from that of the stack with no layer, for an unknown cause. So the zero of these shifts is unsure by about that much, and those from the blank were mostly more negative than the measured ones.", "threshold_shift_of_all_cells_V": {"mean": -0.609, "standard_error": 0.074, "cells": 126, "mean_from_the_stack_with_no_layer": -0.348}, "r2SCAN": {"vacuum_step_hafnia_less_silica_eV": -0.227, "slab_gap_eV": 1.718, "highest_filled_state_shares": {"O": 0.95, "Si": 0.0, "Hf": 0.05, "Ge": 0.0, "Po": 0.0}, "lowest_empty_state_shares": {"O": 0.46, "Si": 0.01, "Hf": 0.02, "Ge": 0.03, "Po": 0.48}, "threshold_shift_V": -2.159, "largest_force_left_eV_per_angstrom": 0.183, "dopants": {"Ge": {"effective_coordination_number": 4.13, "oxygen_bond_angstrom": 1.775, "share_of_its_oxygens_on_Si": 0.48, "share_of_its_oxygens_on_Hf": 0.56}, "Po": {"effective_coordination_number": 3.45, "oxygen_bond_angstrom": 2.07, "share_of_its_oxygens_on_Si": 0.17, "share_of_its_oxygens_on_Hf": 0.67}}, "Si_O_Si_bridges": 40, "oxygens_on_one_Si": 16, "O_O_bonds": 0}, "structure_from_the_learned_potentials": {"cell_angstrom": [10.5, 10.5, 29.0], "elements": "O Si Si Si O O O Si O O O Si Si O Si O Si Si Si O Si O O Si O O O Si Si O O O O O Si O O Si O O Si O O O O Si O O Si O O O O Si O Si O O O Si Si O O Si O O O O O O O O Hf O O Hf O O O O Hf O O Hf Hf O Hf O O O Hf O Hf O O O O O Hf O Hf O O O Hf O O Hf O O Hf Hf O O Hf O O O O Hf Hf O O O O Hf O Hf O O Hf O O O Hf O O O Hf O Hf O O Hf Ge Ge Po Ge O Ge O O Ge O O O O O O O O O Ge O O O Po O", "tags": "111000111110010001101110010110011100010110000011001010110000011100100001212122111212211222111112212121112212111121222211221111222212112222221121111111111111111111111111", "positions_angstrom": [[4.791, 5.372, 11.69], [4.66, 6.96, 11.434], [6.605, 7.106, 9.058], [1.159, 3.825, 5.867], [6.919, 7.622, 5.883], [6.469, 1.469, 6.104], [10.094, 4.009, 9.749], [9.036, 3.395, 10.846], [10.132, 10.207, 12.554], [8.08, 10.219, 10.731], [6.189, 0.78, 12.527], [8.874, 3.632, 6.192], [10.361, 4.846, 8.368], [7.046, 6.466, 12.642], [3.841, 4.795, 5.671], [1.033, 4.197, 7.454], [7.846, 0.888, 6.781], [7.379, 0.901, 9.89], [4.292, 0.04, 9.89], [4.77, 3.497, 5.272], [8.081, 6.257, 11.415], [0.105, 0.897, 10.325], [3.582, 1.26, 10.749], [8.081, 8.376, 6.766], [1.217, 0.791, 8.104], [8.585, 4.719, 11.7], [1.856, 8.238, 7.284], [4.276, 10.39, 15.034], [0.742, 10.329, 9.311], [8.982, 2.022, 6.486], [10.392, 9.069, 8.736], [5.686, 7.572, 10.326], [4.142, 9.452, 11.118], [7.727, 9.284, 13.384], [2.26, 1.358, 7.001], [3.602, 4.779, 7.27], [3.718, 9.927, 8.494], [0.099, 1.147, 11.937], [2.317, 4.683, 5.078], [7.819, 2.446, 10.271], [3.91, 4.043, 11.362], [7.567, 8.204, 8.326], [1.594, 2.268, 5.852], [10.159, 4.002, 5.241], [4.715, 6.122, 5.349], [6.066, 3.047, 6.155], [3.687, 8.796, 15.205], [5.788, 0.599, 9.8], [0.318, 7.854, 7.76], [0.245, 6.421, 8.534], [1.779, 9.487, 10.226], [8.157, 9.908, 6.225], [1.432, 1.609, 12.724], [4.162, 3.597, 8.212], [9.672, 2.477, 12.022], [6.958, 0.153, 13.836], [7.372, 3.883, 5.63], [3.384, 2.216, 7.813], [7.768, 0.681, 8.367], [3.17, 9.232, 7.118], [5.41, 7.195, 6.359], [4.002, 3.913, 9.76], [7.591, 6.078, 9.85], [2.689, 8.688, 11.255], [5.585, 6.609, 7.874], [2.811, 0.039, 6.224], [4.766, 3.0, 12.281], [9.612, 7.793, 6.639], [8.996, 4.578, 7.515], [4.389, 8.449, 6.427], [5.712, 3.369, 7.727], [3.135, 7.178, 10.855], [4.098, 0.087, 23.493], [9.964, 1.381, 16.724], [5.571, 0.088, 22.108], [2.811, 0.155, 19.765], [2.806, 8.844, 23.865], [8.091, 7.086, 21.914], [7.914, 1.258, 14.497], [6.796, 9.027, 20.272], [4.832, 2.234, 17.457], [8.094, 3.587, 21.915], [9.66, 6.792, 19.037], [4.099, 3.587, 23.496], [6.683, 5.34, 22.4], [6.835, 1.604, 20.283], [2.126, 4.498, 15.873], [5.566, 7.088, 22.106], [10.5, 1.837, 23.916], [10.499, 8.838, 23.918], [3.095, 7.203, 19.766], [0.74, 4.051, 14.415], [7.83, 3.398, 19.649], [9.08, 1.334, 19.53], [1.751, 5.545, 20.259], [2.845, 0.088, 21.907], [5.246, 8.836, 23.921], [1.457, 8.885, 20.31], [9.351, 3.587, 23.496], [6.609, 1.297, 17.24], [1.432, 5.342, 22.394], [8.663, 3.335, 17.781], [8.504, 5.106, 14.68], [3.992, 1.492, 19.003], [1.436, 1.839, 22.393], [0.315, 7.09, 22.103], [3.958, 4.135, 16.883], [6.686, 1.837, 22.401], [1.225, 0.004, 18.151], [1.311, 3.676, 17.629], [5.595, 5.314, 17.527], [7.754, 7.224, 19.627], [5.571, 3.588, 22.109], [3.86, 9.004, 19.498], [1.435, 8.84, 22.391], [0.32, 0.089, 22.102], [10.497, 5.339, 23.918], [5.244, 5.339, 23.922], [5.86, 10.1, 14.891], [0.147, 2.231, 18.713], [9.348, 7.088, 23.496], [8.097, 0.081, 21.915], [1.704, 7.163, 18.272], [8.976, 9.224, 19.402], [3.103, 3.308, 14.556], [0.256, 8.549, 18.776], [2.843, 3.59, 21.912], [9.353, 0.085, 23.495], [8.057, 5.34, 23.869], [8.06, 1.84, 23.87], [1.529, 8.31, 14.516], [2.803, 5.344, 23.865], [9.98, 3.924, 19.678], [7.233, 5.343, 20.24], [6.684, 8.838, 22.399], [2.839, 7.097, 21.91], [0.318, 3.59, 22.103], [2.807, 1.84, 23.864], [4.096, 7.09, 23.494], [5.247, 1.837, 23.922], [0.575, 5.312, 18.73], [0.28, 5.742, 16.546], [8.057, 8.837, 23.872], [7.932, 2.254, 16.28], [4.513, 1.263, 12.299], [7.918, 0.066, 20.08], [6.663, 4.745, 13.928], [4.309, 7.209, 14.585], [1.385, 1.682, 20.191], [0.43, 10.463, 16.525], [3.951, 0.86, 16.244], [10.265, 8.823, 16.756], [8.766, 9.239, 11.996], [4.676, 7.614, 12.942], [1.366, 10.196, 15.119], [10.294, 7.441, 14.292], [2.381, 4.091, 11.885], [2.714, 6.484, 14.949], [9.06, 7.593, 11.45], [5.578, 6.184, 15.262], [6.069, 3.676, 18.518], [3.708, 0.482, 13.622], [1.828, 3.217, 13.343], [2.016, 8.634, 12.707], [4.486, 6.222, 18.808], [6.536, 3.718, 15.82], [9.184, 6.719, 15.823], [7.122, 6.666, 17.815]]}, "structure_after_r2SCAN": {"cell_angstrom": [10.5, 10.5, 29.0], "elements": "O Si Si Si O O O Si O O O Si Si O Si O Si Si Si O Si O O Si O O O Si Si O O O O O Si O O Si O O Si O O O O Si O O Si O O O O Si O Si O O O Si Si O O Si O O O O O O O O Hf O O Hf O O O O Hf O O Hf Hf O Hf O O O Hf O Hf O O O O O Hf O Hf O O O Hf O O Hf O O Hf Hf O O Hf O O O O Hf Hf O O O O Hf O Hf O O Hf O O O Hf O O O Hf O Hf O O Hf Ge Ge Po Ge O Ge O O Ge O O O O O O O O O Ge O O O Po O", "tags": "111000111110010001101110010110011100010110000011001010110000011100100001212122111212211222111112212121112212111121222211221111222212112222221121111111111111111111111111", "positions_angstrom": [[4.658, 5.544, 11.633], [4.557, 7.139, 11.384], [6.559, 7.154, 9.056], [1.159, 3.825, 5.867], [6.919, 7.622, 5.883], [6.469, 1.469, 6.104], [10.073, 4.017, 9.748], [8.954, 3.456, 10.824], [10.06, 10.273, 12.548], [8.028, 10.284, 10.764], [6.17, 0.942, 12.508], [8.874, 3.632, 6.192], [10.361, 4.846, 8.368], [6.95, 6.569, 12.545], [3.841, 4.795, 5.671], [1.033, 4.197, 7.454], [7.846, 0.888, 6.781], [7.353, 0.943, 9.88], [4.27, 0.09, 9.876], [4.77, 3.497, 5.272], [8.019, 6.308, 11.384], [-0.044, 0.951, 10.272], [3.608, 1.374, 10.671], [8.081, 8.376, 6.766], [1.217, 0.791, 8.104], [8.548, 4.79, 11.665], [1.856, 8.238, 7.284], [4.119, 10.644, 14.952], [0.664, 10.38, 9.306], [8.982, 2.022, 6.486], [10.392, 9.069, 8.736], [5.603, 7.695, 10.264], [4.082, 9.557, 11.147], [7.571, 9.308, 13.346], [2.26, 1.358, 7.001], [3.602, 4.779, 7.27], [3.718, 9.927, 8.494], [-0.013, 1.218, 11.888], [2.317, 4.683, 5.078], [7.746, 2.512, 10.213], [3.827, 4.189, 11.309], [7.567, 8.204, 8.326], [1.594, 2.268, 5.852], [10.159, 4.002, 5.241], [4.715, 6.122, 5.349], [6.066, 3.047, 6.155], [3.43, 9.109, 15.177], [5.774, 0.607, 9.764], [0.318, 7.854, 7.76], [0.245, 6.421, 8.534], [1.72, 9.661, 10.281], [8.157, 9.908, 6.225], [1.338, 1.77, 12.58], [4.162, 3.597, 8.212], [9.521, 2.507, 12.01], [6.86, 0.212, 13.815], [7.372, 3.883, 5.63], [3.384, 2.216, 7.813], [7.768, 0.681, 8.367], [3.17, 9.232, 7.118], [5.41, 7.195, 6.359], [4.001, 3.989, 9.731], [7.486, 6.091, 9.839], [2.6, 8.845, 11.315], [5.585, 6.609, 7.874], [2.811, 0.039, 6.224], [4.702, 3.176, 12.246], [9.612, 7.793, 6.639], [8.996, 4.578, 7.515], [4.389, 8.449, 6.427], [5.712, 3.369, 7.727], [3.017, 7.346, 10.85], [3.717, 0.696, 23.197], [9.825, 1.911, 16.457], [5.189, 0.697, 21.812], [2.514, 0.764, 19.485], [2.424, 9.454, 23.569], [7.709, 7.696, 21.618], [7.904, 1.182, 14.524], [6.468, 9.633, 19.967], [4.668, 2.697, 17.166], [7.713, 4.196, 21.619], [9.299, 7.404, 18.665], [3.717, 4.197, 23.2], [6.301, 5.95, 22.104], [6.505, 2.211, 19.985], [1.874, 4.888, 15.666], [5.184, 7.698, 21.81], [10.118, 2.446, 23.62], [10.118, 9.448, 23.622], [2.682, 7.838, 19.534], [0.54, 4.318, 14.187], [7.536, 3.967, 19.378], [8.791, 1.916, 19.314], [1.336, 6.173, 19.978], [2.464, 0.698, 21.611], [4.865, 9.446, 23.625], [1.073, 9.464, 20.001], [8.969, 4.196, 23.2], [6.424, 1.625, 17.224], [1.051, 5.951, 22.098], [8.368, 3.762, 17.471], [7.956, 5.429, 14.841], [3.685, 2.092, 18.695], [1.054, 2.449, 22.097], [-0.067, 7.7, 21.807], [3.734, 4.673, 16.659], [6.304, 2.447, 22.105], [1.002, 0.521, 17.865], [1.024, 4.246, 17.403], [5.216, 5.914, 17.542], [7.421, 7.853, 19.339], [5.189, 4.198, 21.813], [3.52, 9.595, 19.226], [1.053, 9.449, 22.095], [-0.062, 0.699, 21.806], [10.116, 5.948, 23.622], [4.862, 5.948, 23.626], [5.683, 10.223, 14.822], [-0.172, 2.807, 18.444], [8.967, 7.698, 23.2], [7.715, 0.691, 21.619], [1.372, 7.745, 17.95], [8.612, 9.851, 18.972], [2.896, 3.565, 14.477], [-0.075, 9.149, 18.443], [2.462, 4.199, 21.616], [8.972, 0.695, 23.199], [7.675, 5.95, 23.573], [7.678, 2.449, 23.574], [1.157, 8.677, 14.527], [2.422, 5.953, 23.569], [9.624, 4.523, 19.359], [6.852, 5.941, 19.876], [6.302, 9.448, 22.103], [2.457, 7.707, 21.614], [-0.064, 4.2, 21.807], [2.425, 2.45, 23.568], [3.714, 7.699, 23.198], [4.866, 2.447, 23.626], [0.22, 5.912, 18.433], [-0.098, 6.253, 16.251], [7.675, 9.447, 23.576], [7.719, 2.466, 16.115], [4.51, 1.431, 12.223], [7.561, 0.674, 19.765], [6.176, 5.085, 13.951], [3.991, 7.556, 14.518], [1.066, 2.268, 19.894], [0.317, 11.023, 16.213], [3.822, 1.19, 16.093], [10.169, 9.331, 16.321], [8.693, 9.266, 12.015], [4.594, 7.759, 12.912], [1.302, 10.668, 14.864], [9.955, 7.792, 14.019], [2.288, 4.214, 11.771], [2.394, 6.838, 14.843], [8.975, 7.662, 11.358], [5.246, 6.561, 15.285], [5.843, 4.176, 18.173], [3.623, 0.701, 13.506], [1.661, 3.388, 13.226], [1.94, 8.796, 12.766], [4.106, 6.71, 18.838], [6.147, 3.514, 15.342], [8.793, 7.188, 15.557], [6.712, 7.312, 17.553]]}, "run_times": ["melt and quench of 2 cells with the learned potential PET-MAD, 64 runs (168 atoms): 3,401 to 5,595 s each on 4 vCPUs (AMD EPYC, Intel Xeon).", "r²SCAN relaxation, 128 runs (168 atoms): 415 to 2,333 s each on 16 vCPUs (AMD EPYC, Intel Xeon).", "HSE06 single point, 4 runs (168 atoms): 967 to 1,011 s each on 16 vCPUs (AMD EPYC)."]}